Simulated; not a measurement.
{"series": "Wet etching by H₃PO₄, with 3 further water molecules: Si(NH₂)₂ in a ring of NH and SiH₂", "what_changes": "the ring's size", "about": "These values are gathered from the members' own records, and the series may have further members that aren't given here. A pair of members is compared in the methods that have both. The methods disagree on it if two put it in opposite orders, each by more than any stated margin, and it's otherwise too close to tell if one is within that margin. Signs are counted likewise. A percentage is null where the mean size is within the margin. Agreement between methods doesn't show that they're right.", "quantities": [{"quantity": "the free-energy barrier at 25 °C, in kJ/mol, as the largest rise from the separate reactants, their complex or an intermediate", "methods_and_checks": ["Each cluster is a free molecule, whose name gives the bond that breaks after a dash, or as atoms 1 and 2 of its SMILES, and one step's rate isn't a film's etch rate. The functionals' values are def2-TZVPD single points by PySCF 2.15.1, in SMD water unless another continuum is named, on B3LYP-D4's structures, which a learned potential proposed, and with B3LYP-D4's vibrations. Any CCSD(T) is Psi4 1.11's DLPNO, with MP2's correction to the basis limit and ωB97M-V's solvation. The separate reactants are the cluster alone, and the etchant with its waters, each at 1 mol/L but for water, which is pure. Every method's barrier is along the path whose top is the lowest found by ωB97M-V, though it may start from a minimum beside that path, and every method's highest free energy is on that same path, which needn't be the lowest by the other methods. These calculations missed their check against measurements. ωB97M-V's barriers are 13 kJ/mol (17%) off on average for molecules in water, and order 49 of 53 clearly different pairs rightly, but its differences are about as far off as the measured ones are large. Against films' etch rates it's 27 kJ/mol (30%) off for Si, Ge and their compounds, and 44 (54%) too low for metals' oxides. It orders only 24 of 35 clear pairs of films rightly, and wrongly makes nitride faster than silica in dilute HF, and Ge slower than Si in H₂O₂."], "members": [{"member": "Si(NH₂)₂–NH in the ring Si(NH₂)₂NH(SiH₂NH)", "note": "Associative.", "ωB97M-V": 11.4, "PBE0-D3(BJ)": 18.6, "r²SCAN-D4": 15.0, "LC-ωPBE-D3(BJ)": 14.3, "ωB97M-V in C-PCM": 16.4}, {"member": "Si(NH₂)₂–NH in the ring Si(NH₂)₂NH(SiH₂NH)₂", "note": "Associative.", "ωB97M-V": 13.8, "PBE0-D3(BJ)": 23.2, "r²SCAN-D4": 19.7, "LC-ωPBE-D3(BJ)": 15.6, "ωB97M-V in C-PCM": 13.4}, {"member": "Si(NH₂)₂–NH in the ring Si(NH₂)₂NH(SiH₂NH)₃", "note": "Associative.", "ωB97M-V": 32.0, "PBE0-D3(BJ)": 36.3, "r²SCAN-D4": 36.3, "LC-ωPBE-D3(BJ)": 32.6, "ωB97M-V in C-PCM": 37.2}], "agreement": {"margin": 4.0, "all methods": {"on_each_member's_sign": {"agree": 3, "disagree": 0}, "on_each_pair's_order": {"agree": 2, "disagree": 0, "too_close_to_tell": 1}}, "PBE0-D3(BJ) against ωB97M-V": {"on_each_member's_sign": {"agree": 3, "disagree": 0}, "on_each_pair's_order": {"agree": 2, "disagree": 0, "too_close_to_tell": 1}, "mean_difference": 6.97, "mean_absolute_difference_as_percent_of_the_mean_size": 36.5, "mean_absolute_difference_in_changes_between_members_as_percent_of_their_mean_size": 24.8}, "r²SCAN-D4 against ωB97M-V": {"on_each_member's_sign": {"agree": 3, "disagree": 0}, "on_each_pair's_order": {"agree": 2, "disagree": 0, "too_close_to_tell": 1}, "mean_difference": 4.6, "mean_absolute_difference_as_percent_of_the_mean_size": 24.1, "mean_absolute_difference_in_changes_between_members_as_percent_of_their_mean_size": 11.2}, "LC-ωPBE-D3(BJ) against ωB97M-V": {"on_each_member's_sign": {"agree": 3, "disagree": 0}, "on_each_pair's_order": {"agree": 2, "disagree": 0, "too_close_to_tell": 1}, "mean_difference": 1.77, "mean_absolute_difference_as_percent_of_the_mean_size": 9.3, "mean_absolute_difference_in_changes_between_members_as_percent_of_their_mean_size": 11.2}, "ωB97M-V in C-PCM against ωB97M-V": {"on_each_member's_sign": {"agree": 3, "disagree": 0}, "on_each_pair's_order": {"agree": 2, "disagree": 0, "too_close_to_tell": 1}, "mean_difference": 3.27, "mean_absolute_difference_as_percent_of_the_mean_size": 18.5, "mean_absolute_difference_in_changes_between_members_as_percent_of_their_mean_size": 27.2}}}, {"quantity": "the path's highest free energy above the separate reactants at 25 °C, in kJ/mol", "methods_and_checks": ["Each cluster is a free molecule, whose name gives the bond that breaks after a dash, or as atoms 1 and 2 of its SMILES, and one step's rate isn't a film's etch rate. The functionals' values are def2-TZVPD single points by PySCF 2.15.1, in SMD water unless another continuum is named, on B3LYP-D4's structures, which a learned potential proposed, and with B3LYP-D4's vibrations. Any CCSD(T) is Psi4 1.11's DLPNO, with MP2's correction to the basis limit and ωB97M-V's solvation. The separate reactants are the cluster alone, and the etchant with its waters, each at 1 mol/L but for water, which is pure. Every method's barrier is along the path whose top is the lowest found by ωB97M-V, though it may start from a minimum beside that path, and every method's highest free energy is on that same path, which needn't be the lowest by the other methods. These calculations missed their check against measurements. ωB97M-V's barriers are 13 kJ/mol (17%) off on average for molecules in water, and order 49 of 53 clearly different pairs rightly, but its differences are about as far off as the measured ones are large. Against films' etch rates it's 27 kJ/mol (30%) off for Si, Ge and their compounds, and 44 (54%) too low for metals' oxides. It orders only 24 of 35 clear pairs of films rightly, and wrongly makes nitride faster than silica in dilute HF, and Ge slower than Si in H₂O₂."], "members": [{"member": "Si(NH₂)₂–NH in the ring Si(NH₂)₂NH(SiH₂NH)", "ωB97M-V": 10.3, "PBE0-D3(BJ)": 5.1, "r²SCAN-D4": 4.4, "LC-ωPBE-D3(BJ)": 6.3, "ωB97M-V in C-PCM": 16.4}, {"member": "Si(NH₂)₂–NH in the ring Si(NH₂)₂NH(SiH₂NH)₂", "ωB97M-V": 6.7, "PBE0-D3(BJ)": 3.6, "r²SCAN-D4": 3.0, "LC-ωPBE-D3(BJ)": -1.3, "ωB97M-V in C-PCM": 12.4}, {"member": "Si(NH₂)₂–NH in the ring Si(NH₂)₂NH(SiH₂NH)₃", "ωB97M-V": 18.9, "PBE0-D3(BJ)": 11.4, "r²SCAN-D4": 13.4, "LC-ωPBE-D3(BJ)": 11.7, "ωB97M-V in C-PCM": 30.6}], "agreement": {"margin": 4.0, "all methods": {"on_each_member's_sign": {"agree": 2, "disagree": 0, "too_close_to_tell": 1}, "on_each_pair's_order": {"agree": 2, "disagree": 0, "too_close_to_tell": 1}}, "PBE0-D3(BJ) against ωB97M-V": {"on_each_member's_sign": {"agree": 2, "disagree": 0, "too_close_to_tell": 1}, "on_each_pair's_order": {"agree": 2, "disagree": 0, "too_close_to_tell": 1}, "mean_difference": -5.27, "mean_absolute_difference_as_percent_of_the_mean_size": 44.0, "mean_absolute_difference_in_changes_between_members_as_percent_of_their_mean_size": 36.1}, "r²SCAN-D4 against ωB97M-V": {"on_each_member's_sign": {"agree": 2, "disagree": 0, "too_close_to_tell": 1}, "on_each_pair's_order": {"agree": 2, "disagree": 0, "too_close_to_tell": 1}, "mean_difference": -5.03, "mean_absolute_difference_as_percent_of_the_mean_size": 42.1, "mean_absolute_difference_in_changes_between_members_as_percent_of_their_mean_size": 18.0}, "LC-ωPBE-D3(BJ) against ωB97M-V": {"on_each_member's_sign": {"agree": 2, "disagree": 0, "too_close_to_tell": 1}, "on_each_pair's_order": {"agree": 2, "disagree": 0, "too_close_to_tell": 1}, "mean_difference": -6.4, "mean_absolute_difference_as_percent_of_the_mean_size": 53.5, "mean_absolute_difference_in_changes_between_members_as_percent_of_their_mean_size": 32.8}, "ωB97M-V in C-PCM against ωB97M-V": {"on_each_member's_sign": {"agree": 3, "disagree": 0}, "on_each_pair's_order": {"agree": 2, "disagree": 0, "too_close_to_tell": 1}, "mean_difference": 7.83, "mean_absolute_difference_as_percent_of_the_mean_size": 65.5, "mean_absolute_difference_in_changes_between_members_as_percent_of_their_mean_size": 49.2}}}, {"quantity": "the free energy of the whole reaction with the neutral reagent, between separate molecules with no explicit water at 25 °C, in kJ/mol", "methods_and_checks": ["Each cluster is a free molecule, whose name gives the bond that breaks after a dash, or as atoms 1 and 2 of its SMILES, and one step's rate isn't a film's etch rate. The functionals' values are def2-TZVPD single points by PySCF 2.15.1, in SMD water unless another continuum is named, on B3LYP-D4's structures, which a learned potential proposed, and with B3LYP-D4's vibrations. Any CCSD(T) is Psi4 1.11's DLPNO, with MP2's correction to the basis limit and ωB97M-V's solvation. The separate reactants are the cluster alone, and the etchant with its waters, each at 1 mol/L but for water, which is pure.", "Against eight measured equilibria, ωB97M-V's net reactions are 28 kJ/mol (109%) too favourable for the four in which HF replaces a borate's OH, and 6 (47%) off on average for the rest."], "members": [{"member": "Si(NH₂)₂–NH in the ring Si(NH₂)₂NH(SiH₂NH)", "note": "The form of N[SiH2]N[Si](N)(N)OP(=O)(O)O that is used has NH₃(Si) and O(P) in place of the named form's NH₂(Si) and OH(P), since none was found that is clearly lower by ωB97M-V.", "ωB97M-V": -126.9, "PBE0-D3(BJ)": -129.8, "r²SCAN-D4": -134.0, "LC-ωPBE-D3(BJ)": -133.4, "CCSD(T)": -124.7, "ωB97M-V in C-PCM": -116.9}, {"member": "Si(NH₂)₂–NH in the ring Si(NH₂)₂NH(SiH₂NH)₂", "note": "The form of N[SiH2]N[SiH2]N[Si](N)(N)OP(=O)(O)O that is used has NH₃(Si) and O(P) in place of the named form's NH₂(Si) and OH(P), since none was found that is clearly lower by ωB97M-V.", "ωB97M-V": -63.6, "PBE0-D3(BJ)": -72.6, "r²SCAN-D4": -71.4, "LC-ωPBE-D3(BJ)": -71.4, "CCSD(T)": -59.2, "ωB97M-V in C-PCM": -53.3}, {"member": "Si(NH₂)₂–NH in the ring Si(NH₂)₂NH(SiH₂NH)₃", "note": "The form of N[SiH2]N[SiH2]N[SiH2]N[Si](N)(N)OP(=O)(O)O that is used has NH₃(Si) and O(P) in place of the named form's NH₂(Si) and OH(P), since none was found that is clearly lower by ωB97M-V.", "ωB97M-V": -50.1, "PBE0-D3(BJ)": -65.7, "r²SCAN-D4": -63.6, "LC-ωPBE-D3(BJ)": -60.9, "ωB97M-V in C-PCM": -39.9}], "agreement": {"margin": 4.0, "all methods": {"on_each_member's_sign": {"agree": 3, "disagree": 0}, "on_each_pair's_order": {"agree": 3, "disagree": 0}}, "PBE0-D3(BJ) against ωB97M-V": {"on_each_member's_sign": {"agree": 3, "disagree": 0}, "on_each_pair's_order": {"agree": 3, "disagree": 0}, "mean_difference": -9.17, "mean_absolute_difference_as_percent_of_the_mean_size": 11.4, "mean_absolute_difference_in_changes_between_members_as_percent_of_their_mean_size": 16.5}, "r²SCAN-D4 against ωB97M-V": {"on_each_member's_sign": {"agree": 3, "disagree": 0}, "on_each_pair's_order": {"agree": 3, "disagree": 0}, "mean_difference": -9.47, "mean_absolute_difference_as_percent_of_the_mean_size": 11.8, "mean_absolute_difference_in_changes_between_members_as_percent_of_their_mean_size": 8.3}, "LC-ωPBE-D3(BJ) against ωB97M-V": {"on_each_member's_sign": {"agree": 3, "disagree": 0}, "on_each_pair's_order": {"agree": 3, "disagree": 0}, "mean_difference": -8.37, "mean_absolute_difference_as_percent_of_the_mean_size": 10.4, "mean_absolute_difference_in_changes_between_members_as_percent_of_their_mean_size": 5.6}, "ωB97M-V in C-PCM against ωB97M-V": {"on_each_member's_sign": {"agree": 3, "disagree": 0}, "on_each_pair's_order": {"agree": 3, "disagree": 0}, "mean_difference": 10.2, "mean_absolute_difference_as_percent_of_the_mean_size": 12.7, "mean_absolute_difference_in_changes_between_members_as_percent_of_their_mean_size": 0.4}, "CCSD(T) against ωB97M-V": {"on_each_member's_sign": {"agree": 2, "disagree": 0}, "on_each_pair's_order": {"agree": 1, "disagree": 0}, "mean_difference": 3.3, "mean_absolute_difference_as_percent_of_the_mean_size": 3.5, "mean_absolute_difference_in_changes_between_members_as_percent_of_their_mean_size": 3.5}}}]}